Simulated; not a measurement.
{"formula": "Ag2HgSnTe3S", "space_group": "Cm", "property": "orbital make-up of the electronic states", "method": {"name": "r²SCAN+rVV10, with Löwdin's projections of the states", "program": "our DFT code", "known_error": "In our tests on 61 crystals, our DFT code and VASP agreed within 0.05 eV on a centre and 1 point on a share nine times in ten, but another choice of orbitals often changes a share by 10 to 60% of itself, and typically moves a centre by 0.1 eV, or by 0.3 for an early metal's d and 0.7 for a metal's p."}, "notes": ["Our DFT code projects the states on free atoms' orbitals, made orthogonal by Löwdin's method, and our own script averages over energy, so counts and shares are approximate.", "A shell's centre is the mean energy of the middle 80% of its filled states, over all its element's atoms, and its marks are the means around their 10% and 90% points. Its count includes its share of the bonds, so a formally empty shell has one too.", "Energies are from the valence-band top, and states are counted down to −12 eV, or −17 for Hg 5d, Sn 5s, Sn 5p, Te 5s, Te 5p and S 3p. A shell may have gaps between its marks, so its centre is a mean and needn't be a level. Weight in a distant band can pull a mark far out, and the centre too.", "The shares of the highest filled and the lowest empty state are means over any states that are degenerate with them. Those within 0.3 eV can differ, since a flatter band nearby can outweigh that state.", "The rest of the states lies in shells that aren't named, such as most elements' outer s, or in no orbital, as between the atoms. Most metals' empty p shells aren't projected on, so their neighbours' counts and shares take in part of that weight.", "These states are calculated without spin–orbit coupling, which would split Hg 5d, Sn 5p and Te 5p, and could mix or swap the make-up of the band edges.", "The remaining notes are on the crystal's structure and ground state.", "The ground state's two gaps alone don't show whether spin–orbit coupling has inverted the bands.", "r²SCAN+rVV10 puts Cu's and Ag's filled d levels too high, so such a compound's gap is typically 0.6 to 1.1 eV too narrow, and can close."], "values": {"filled_shells": {"Ag 4d": {"electrons_per_atom": 9.9, "centre_eV": -3.87, "lower_mark_eV": -4.8, "upper_mark_eV": -2.1}, "Hg 5d": {"electrons_per_atom": 10.0, "centre_eV": -7.07, "lower_mark_eV": -7.4, "upper_mark_eV": -6.4}, "Sn 5s": {"electrons_per_atom": 1.4, "centre_eV": -8.3, "lower_mark_eV": -12.8, "upper_mark_eV": -4.9}, "Sn 5p": {"electrons_per_atom": 2.1, "centre_eV": null, "lower_mark_eV": null, "upper_mark_eV": -1.9}, "Te 5s": {"electrons_per_atom": 1.8, "centre_eV": -11.38, "lower_mark_eV": -12.0, "upper_mark_eV": -6.9}, "Te 5p": {"electrons_per_atom": 4.6, "centre_eV": -2.67, "lower_mark_eV": -5.5, "upper_mark_eV": -0.6}, "S 3p": {"electrons_per_atom": 4.8, "centre_eV": -3.39, "lower_mark_eV": -6.1, "upper_mark_eV": -1.1}}, "shares_within_0.3_eV_of_the_valence_band_top_percent": {"Te 5p": 71, "Ag 4d": 16, "S 3p": 8, "Hg 5d": 1, "Sn 5p": 1, "the rest": 3}, "shares_within_0.3_eV_of_the_conduction_band_bottom_percent": {"Te 5p": 41, "Sn 5s": 16, "S 3p": 6, "Ag 4d": 5, "Te 5s": 5, "Sn 5p": 3, "the rest": 25}, "shares_of_the_highest_filled_state_percent": {"Te 5p": 66, "Ag 4d": 15, "S 3p": 13, "Hg 5d": 1, "Sn 5s": 1, "the rest": 3}, "shares_of_the_lowest_empty_state_percent": {"Te 5p": 53, "Ag 4d": 9, "Sn 5s": 7, "Te 5s": 7, "S 3p": 1, "the rest": 22}}, "structure": {"cell": {"a": 8.739, "b": 8.94, "c": 7.628, "beta": 124.69}, "sites": [["Ag", "4b", 0, 0.219, 0], ["Hg", "2a", 0.5279, 0, 0.4713], ["Sn", "2a", 0.0243, 0, 0.4622], ["Te", "2a", 0.6351, 0, 0.1879], ["Te", "4b", 0.1214, 0.2446, 0.7298], ["S", "2a", 0.1451, 0, 0.2423]], "relaxed_in": "r²SCAN+rVV10", "starting_structure": "a calculated one from the Open Quantum Materials Database"}, "ground_state": {"method": "r²SCAN+rVV10", "program": "our DFT code", "energy_above_hull_meV_per_atom": 46, "magnetic_order": "none"}, "notes_on_the_results": {"notes": ["Part of Sn 5p lies far down, among the s bands, which pull its lower mark down to −11.9 eV, and can pull its centre too, which comes out at −4.93 eV, so neither is given as a value."]}, "run_times": {"this_property": ["Our DFT code, r²SCAN+rVV10 single point with density of states (8 atoms, 5×5×5 k-mesh, 900-point k-mesh for the density of states): 45 s on 16 vCPUs (AMD EPYC)."]}}